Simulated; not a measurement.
{"material": "amorphous Zn₄₆In₃₂Ga₂₂ oxide", "nominal_atomic_percent": {"Ga": 9.69, "In": 14.1, "O": 55.95, "Zn": 20.26}, "how_its_cells_were_made": "The learned potential PET-MAD-S 1.6 cooled 6 melts of about 101 atoms (starting temperature 3000 to 3500 K) at 66 to 77 K/ps, with its pressure corrected to DFT's, to 45% of their starting temperature, and then to 300 K in a few ps. VASP, in r²SCAN+rVV10 without spin, then relaxed each glass's atoms and volume at 0 K. Springs kept the hot anions from pairing. So fast a quench leaves more disorder than a real glass has, and the composition may really crystallise or unmix.", "cell": "Number 4 of 6. One cell's values scatter about the glass's.", "atoms_in_the_cell": {"Ga": 10, "In": 14, "O": 57, "Zn": 21}, "structure": {"method": "A learned potential's quench, last relaxed in r²SCAN+rVV10 by our DFT code.", "cubic_cell_side_angstrom": 10.995, "positions_angstrom": {"Ga": [[0.49, 6.71, 3.96], [8.82, 10.8, 2.05], [5.56, 8.93, 6.19], [4.16, 9.51, 3.18], [2.12, 0.34, 4.63], [9.87, 8.68, 7.52], [4.41, 7.36, 1.11], [9.2, 5.52, 6.53], [2.05, 4.29, 2.23], [6.26, 6.05, 5.47]], "In": [[2.13, 8.53, 7.08], [8.06, 10.35, 10.18], [4.63, 3.98, 0.04], [2.76, 0.81, 10.28], [8.11, 2.93, 8.84], [2.0, 6.51, 10.35], [1.52, 9.09, 1.8], [10.83, 1.59, 0.14], [5.6, 0.19, 1.01], [9.79, 7.46, 1.37], [8.19, 10.95, 7.09], [3.5, 6.63, 4.41], [10.6, 2.61, 6.07], [7.12, 5.86, 9.99]], "O": [[7.39, 0.97, 8.92], [3.59, 1.34, 5.45], [6.92, 7.75, 5.79], [2.36, 3.8, 6.86], [5.54, 2.61, 7.69], [2.5, 10.41, 3.13], [7.93, 4.17, 2.5], [2.29, 6.69, 8.21], [6.67, 3.8, 10.27], [0.52, 9.12, 8.25], [10.36, 0.72, 2.08], [5.39, 6.01, 3.81], [1.85, 5.42, 3.72], [0.08, 8.28, 3.04], [8.6, 9.24, 0.97], [0.7, 3.16, 1.56], [8.37, 9.31, 8.41], [10.01, 0.01, 10.12], [4.37, 8.68, 4.79], [6.28, 10.69, 6.12], [0.58, 5.02, 9.96], [9.9, 6.4, 4.9], [9.4, 9.56, 5.95], [7.69, 4.92, 5.56], [5.69, 6.09, 0.77], [9.7, 3.23, 4.31], [7.93, 10.03, 3.48], [3.18, 7.83, 2.49], [1.29, 2.07, 9.64], [5.58, 3.29, 1.75], [9.3, 3.03, 10.77], [2.96, 5.21, 0.9], [3.65, 4.51, 9.27], [0.97, 1.78, 4.72], [0.58, 7.96, 0.2], [1.71, 7.13, 5.53], [5.86, 7.06, 8.97], [3.85, 0.11, 8.71], [3.08, 3.12, 3.28], [5.96, 10.12, 10.28], [5.36, 8.95, 1.77], [8.39, 4.92, 8.31], [3.52, 7.96, 10.62], [4.62, 5.68, 6.34], [4.53, 1.67, 10.89], [9.97, 6.89, 7.57], [4.27, 8.65, 7.5], [8.27, 7.22, 2.96], [9.03, 1.86, 7.1], [5.03, 0.25, 3.0], [1.53, 10.61, 0.35], [1.87, 10.36, 6.15], [8.99, 6.23, 10.82], [10.66, 5.69, 2.15], [6.34, 2.11, 4.47], [10.74, 4.48, 6.88], [7.57, 0.88, 1.11]], "Zn": [[1.8, 3.78, 8.98], [4.94, 8.77, 9.41], [2.57, 3.14, 5.09], [7.79, 3.3, 4.32], [7.57, 2.95, 0.96], [5.48, 1.17, 9.08], [10.36, 4.52, 0.6], [6.24, 5.09, 2.38], [10.0, 5.82, 9.17], [8.69, 8.26, 4.66], [4.26, 6.51, 8.12], [7.11, 8.49, 2.27], [6.66, 0.21, 4.16], [0.33, 9.61, 10.07], [3.14, 0.42, 7.09], [4.27, 3.97, 7.44], [1.36, 5.58, 6.82], [5.46, 1.64, 6.11], [9.14, 5.35, 3.39], [10.83, 2.3, 3.09], [4.78, 2.31, 3.18]]}}, "density": {"method": "The volume that VASP's r²SCAN+rVV10 gave after the learned potential's quench.", "known_error": "It was 4% from the measured density (root mean square) in 45 oxide glasses and dense films.", "g_per_cm3": 5.73}, "thermal_conductivity": {"method": "Calculated by the harmonic theory of Allen and Feldman, in r²SCAN+rVV10 without spin, by our plane-wave PAW DFT code. That relaxed the cell's atoms again at its volume, to 0.003 eV/Å, and found its force constants by perturbation theory, at 500 eV and Γ. They were interpolated to 4×4×4 wavevectors, with the long-ranged forces of the Born charges. A mode's diffusivity sums its couplings to the others by the heat flux, and we gave that sum's delta function a Gaussian's standard deviation of 0.93 meV, which is four spacings of the lower half of the modes. The modes have Bose–Einstein statistics, and the structure is frozen at every temperature. Anharmonicity, the long free paths of sound waves, any electrons' heat and a film's interfaces are left out.", "known_error": "It usually reads low, and it failed its check on films. For about 55 bulk oxide glasses at room temperature, it gave a median 0.8 of the measured value, and 0.65 to 1.1 for eight in ten. About a quarter of those were measured as diffusivities, which we multiplied by our own heat capacities. For 19 oxide and nitride films the median was 0.8 too, but that range was 0.5 to 1.6, and it predicted the changes between one laboratory's films no better than assuming none. In–Zn and In–Ga–Zn oxides read 0.45 to 0.75, and no oxide of Hf or Zr could be checked. Other temperatures are nearly unchecked, and the cold values can be much lower still, as Si₃N₄'s was at 100 K.", "at_300_k_w_per_m_k": 0.704, "along_x_y_and_z_at_300_k_w_per_m_k": [0.717, 0.674, 0.722], "by_temperature_w_per_m_k": {"100 K": 0.427, "150 K": 0.542, "200 K": 0.618, "250 K": 0.669, "300 K": 0.704, "400 K": 0.747, "500 K": 0.769, "600 K": 0.783}}, "dielectric_response": {"method": "Perturbation theory in r²SCAN+rVV10 by our DFT code, on a shifted 2×2×2 mesh, with the ions' part from the harmonic modes at Γ. One soft mode can dominate that part in a cell.", "known_error": "These weren't themselves checked against measurements. In 356 oxide cells both constants were a median 2% above those of a method in VASP, whose static constant erred by about 25% against measured oxides. That one was 1.6 to 1.8 times too high for five of nine films with much La or Zr, and only 0.4 to 0.6 of the four highest measured constants, those of Nb₂O₅, SrTa₂O₆, LaLuO₃ and a bismuth borate.", "electronic_dielectric_constant": 4.13, "static_dielectric_constant": 13.6, "mean_born_charges_e": {"Ga": 2.89, "In": 3.14, "O": -2.04, "Zn": 2.08}}, "run_times": ["r²SCAN+rVV10 relaxation, perturbation theory with a field and Allen–Feldman sums in our DFT code (102 atoms): 787 s on 16 vCPUs (AMD EPYC)."]}